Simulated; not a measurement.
{"formula": "ZnInON", "space_group": "Pmc2_1", "property": "phonon spectrum", "method": {"name": "harmonic phonons by finite displacements in r²SCAN", "program": "The DFT code for the forces and phonopy 4.13 for the interpolation, with our own scripts for the force constants and sums", "known_error": "In our tests of r²SCAN on insulators without moments, the highest optical frequency at Γ, without any longitudinal shift, was typically 1.3% from the measured one (91 crystals) and the entropy at 298 K 1.2% (62), with nine in ten within about 6 and 4%, but one soft polar mode was 30% too low."}, "notes": ["The force constants are from frozen waves at 8 distinct wavevectors, on a superlattice that is at least 6 Å across.", "On a superlattice under 10 Å across the displacements may be off by 5% or more, since it has few of the long waves on which they rest.", "The sums over the modes are given whether or not the crystal survives to each temperature, and leave out anharmonicity and thermal expansion.", "An instability between the calculated wavevectors could be missed, as could a weak one to a uniform strain.", "The Debye temperature is that of a Debye spectrum with the same mean frequency, and can lie far from the usual one, which rests on the sound waves.", "The dispersion's lines are in the reciprocal axes of the conventional cell, and run from Γ up to the wave that doubles the primitive cell. A point with * is interpolated, which is least sure for the lowest branches, and can make a real mode imaginary. On a superlattice under 10 Å across, a low mode with * can be off by half or more, as one was in our test of HfVGe. Without the LO–TO splitting, its longitudinal modes may be too low at ζ = 0, and any interpolated point is less sure.", "Wavevectors q are in the reciprocal axes of the conventional cell.", "The remaining notes are on the crystal's structure and ground state.", "The gap of an oxide of Zn, Cd, In or tetravalent Sn in r²SCAN is often half the real one."], "caution": "Some of these results are doubtful; see the notes after them.", "structure": {"cell": {"a": 3.453, "b": 5.809, "c": 5.452}, "sites": [["Zn", "2a", 0, 0.1772, 0], ["In", "2b", 0.5, 0.332, 0.4863], ["O", "2a", 0, 0.1568, 0.619], ["N", "2b", 0.5, 0.3168, 0.0973]], "relaxed_in": "r²SCAN", "starting_structure": "a calculated one from the Open Quantum Materials Database"}, "values": {"has_imaginary_modes": false, "highest_frequency_cm-1": 603, "optical_frequencies_at_gamma_cm-1": [79, 89, 100, 118, 133, 158, 209, 223, 228, 332, 366, 415, 415, 433, 443, 517, 526, 539, 544, 566, 579], "frequencies_at_zone_boundary_cm-1": {"q = (0, 1/2, 0)": [54, 61, 68, 90, 116, 121, 128, 149, 161, 164, 202, 219, 340, 377, 443, 444, 451, 497, 521, 532, 533, 565, 571, 593], "q = (1/2, 1/2, 0)": [58, 97, 105, 118, 129, 133, 155, 158, 208, 222, 234, 249, 355, 388, 428, 438, 456, 494, 515, 558, 564, 566, 588, 597], "q = (0, 0, 1/2)": [63, 63, 67, 67, 107, 107, 117, 117, 163, 163, 235, 235, 378, 378, 429, 429, 441, 441, 528, 528, 550, 550, 593, 593], "q = (1/2, 0, 1/2)": [76, 76, 112, 112, 137, 137, 148, 148, 220, 220, 245, 245, 367, 367, 445, 445, 476, 476, 538, 538, 571, 571, 592, 592], "q = (1/2, 1/2, 1/2)": [80, 80, 105, 105, 110, 110, 125, 125, 234, 234, 259, 259, 369, 369, 429, 429, 468, 468, 526, 526, 578, 578, 592, 592], "q = (0, 1/2, 1/2)": [90, 90, 93, 93, 108, 108, 122, 122, 184, 184, 198, 198, 379, 379, 448, 448, 464, 464, 525, 525, 549, 549, 591, 591], "q = (1/2, 0, 0)": [100, 107, 129, 129, 145, 154, 159, 160, 188, 204, 222, 237, 354, 398, 435, 454, 492, 512, 529, 532, 556, 565, 581, 603]}, "dispersion_cm-1": {"(ζ, 0, 0)": {"ζ = 0": [0, 0, 0, 79, 89, 100, 118, 133, 158, 209, 223, 228, 332, 366, 415, 415, 433, 443, 517, 526, 539, 544, 566, 579], "ζ = 1/8*": [29, 30, 69, 94, 100, 121, 124, 148, 160, 207, 220, 225, 335, 371, 417, 420, 449, 451, 524, 526, 543, 547, 565, 577], "ζ = 1/4*": [59, 61, 107, 125, 129, 137, 147, 157, 181, 205, 217, 220, 342, 382, 423, 434, 469, 485, 520, 539, 549, 558, 572, 572], "ζ = 3/8*": [86, 89, 127, 138, 139, 141, 168, 168, 177, 202, 222, 230, 351, 394, 431, 448, 486, 514, 518, 534, 556, 566, 572, 594], "ζ = 1/2": [100, 107, 129, 129, 145, 154, 159, 160, 188, 204, 222, 237, 354, 398, 435, 454, 492, 512, 529, 532, 556, 565, 581, 603]}, "(0, ζ, 0)": {"ζ = 0": [0, 0, 0, 79, 89, 100, 118, 133, 158, 209, 223, 228, 332, 366, 415, 415, 433, 443, 517, 526, 539, 544, 566, 579], "ζ = 1/8*": [14, 19, 39, 79, 99, 101, 115, 132, 159, 207, 217, 228, 333, 374, 420, 424, 434, 443, 518, 525, 538, 546, 571, 580], "ζ = 1/4*": [31, 37, 76, 78, 105, 107, 120, 130, 162, 196, 209, 224, 336, 379, 433, 437, 444, 453, 519, 525, 536, 551, 574, 588], "ζ = 3/8*": [46, 52, 73, 96, 109, 111, 125, 140, 162, 178, 204, 220, 339, 378, 440, 445, 446, 485, 520, 529, 534, 559, 573, 593], "ζ = 1/2": [54, 61, 68, 90, 116, 121, 128, 149, 161, 164, 202, 219, 340, 377, 443, 444, 451, 497, 521, 532, 533, 565, 571, 593]}, "(0, 0, ζ)": {"ζ = 0": [0, 0, 0, 79, 89, 100, 118, 133, 158, 209, 223, 228, 332, 366, 415, 415, 433, 443, 517, 526, 539, 544, 566, 579], "ζ = 1/8*": [19, 20, 47, 80, 88, 100, 115, 132, 153, 213, 221, 227, 343, 368, 416, 417, 434, 443, 518, 529, 538, 545, 566, 585], "ζ = 1/4*": [36, 39, 80, 80, 90, 103, 108, 129, 142, 204, 221, 233, 363, 371, 420, 422, 436, 443, 520, 536, 539, 546, 569, 595], "ζ = 3/8*": [51, 55, 73, 76, 104, 109, 110, 124, 143, 184, 230, 236, 375, 376, 426, 427, 438, 442, 523, 532, 548, 548, 578, 600], "ζ = 1/2": [63, 63, 67, 67, 107, 107, 117, 117, 163, 163, 235, 235, 378, 378, 429, 429, 441, 441, 528, 528, 550, 550, 593, 593]}}, "density_of_states": {"bin_width_cm-1": 40, "percent_of_modes": [0, 6, 14, 12, 5, 11, 2, 0, 2, 6, 5, 10, 2, 12, 12, 0]}, "mean_frequency_cm-1": 317, "mean_frequency_by_element_cm-1": {"Zn": 178, "In": 157, "O": 415, "N": 519}, "debye_temperature_of_the_mean_frequency_K": 609, "widest_gap_cm-1": 73, "branch_groups": [{"branches": 12, "range_cm-1": [0, 259], "kinetic_energy_percent": {"Zn": 47, "In": 46}}, {"branches": 2, "range_cm-1": [332, 398], "kinetic_energy_percent": {"O": 89}}, {"branches": 10, "range_cm-1": [415, 603], "kinetic_energy_percent": {"N": 55, "O": 38}}], "zero_point_energy_meV_per_atom": 59.0, "vibrational_free_energy_meV_per_atom": {"50 K": 59, "100 K": 56, "200 K": 45, "298 K": 25, "600 K": -73, "1000 K": -259}, "vibrational_entropy_J_per_K_mol_atoms": {"50 K": 2.1, "100 K": 6.8, "200 K": 15.6, "298 K": 22.9, "600 K": 38.2, "1000 K": 50.5}, "isochoric_heat_capacity_J_per_K_mol_atoms": {"50 K": 4.4, "100 K": 9.5, "200 K": 16.2, "298 K": 19.9, "600 K": 23.4, "1000 K": 24.4}, "isochoric_specific_heat_at_298_K_J_per_g_K": 0.378, "mean_on_site_force_constant_N_per_m": {"Zn": 155, "In": 246, "O": 171, "N": 234}, "rms_displacement_along_one_axis_at_298_K_Å": {"Zn": 0.085, "In": 0.08, "O": 0.083, "N": 0.084}, "rms_displacement_along_one_axis_at_0_K_Å": {"Zn": 0.042, "In": 0.036, "O": 0.055, "N": 0.054}, "rms_displacement_by_axis_at_298_K_Å": {"Zn": {"a": 0.081, "b": 0.086, "c": 0.086}, "In": {"a": 0.076, "b": 0.083, "c": 0.082}, "O": {"a": 0.081, "b": 0.084, "c": 0.082}, "N": {"a": 0.08, "b": 0.086, "c": 0.086}}}, "ground_state": {"method": "r²SCAN", "program": "dft", "energy_above_hull_meV_per_atom": 51, "magnetic_order": "none"}, "notes_on_the_results": {"notes": ["With so small a gap the electrons are smeared by 0.15 eV, as a metal's are, which can put some of them across it.", "The band gap in r²SCAN is too small for Born charges, so the LO–TO splitting is left out near Γ, and the top of each band of modes may be too low. So may the highest frequency, and any gap between the bands may be too wide or not be real.", "The zone's boundary is listed only where a wave doubles the cell. The softest mode there has 69% of its kinetic energy on In and 20% on Zn, and moves the atoms mostly along c. In moves furthest."]}, "run_times": {"this_property": ["r²SCAN single point (8 atoms, 960 k-points): 31 s on 4 vCPUs (AMD EPYC).", "r²SCAN single point, 64 runs: from 15 s (8 atoms, 960 k-points) to 43 s (16 atoms, 480 k-points) on 16 vCPUs (AMD EPYC), summing to 30 min.", "phonopy, phonon spectrum and thermal properties from given force constants (8 atoms): 1 s on 4 vCPUs (AMD EPYC).", "phonopy, phonon density of states from given force constants (8 atoms): 2 s on 4 vCPUs (AMD EPYC).", "phonopy, phonon dispersion from given force constants (8 atoms): 2 s on 4 vCPUs (AMD EPYC).", "Together these used 8.0 vCPU-hours."]}}